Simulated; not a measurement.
{"formula": "SrLaTa2O3N3", "space_group": "P1", "property": "Raman spectrum", "method": {"name": "harmonic modes at Γ, from force constants, Born charges and Raman tensors by perturbation theory in r²SCAN, with Placzek's formula for a powder's areas at 532 nm and 300 K, off resonance", "program": "The DFT code, with our own scripts for the modes, their symmetries and their areas", "known_error": "In our tests on 40 insulators, half of 110 measured Raman lines were met within 1.4%, and nine in ten within 7%; the line of largest area was the one that is measured strongest in 8 of 10 crystals (whose spectra we took from memory), and no efficiency was set against a measured one."}, "notes": ["Strongest means of largest area. Widths aren't calculated, and a narrow line may stand taller.", "Only a few kinds of bond are examined in naming a mode's motion, so it may also stretch others.", "Stability away from Γ wasn't calculated.", "The values leave out spin–orbit coupling.", "The remaining notes are on the crystal's structure and ground state.", "The gap in r²SCAN is typically 20 to 30% too narrow, by our tests."], "caution": "Some of these results are doubtful; see the notes after them.", "structure": {"cell": {"a": 5.646, "b": 5.652, "c": 8.292, "alpha": 89.95, "beta": 89.92, "gamma": 89.09}, "sites": [["Sr", "1a", 0, 0, 0], ["Sr", "1a", 0.5019, 0.5237, 0.4972], ["La", "1a", 0.505, 0.4974, 0.9989], ["La", "1a", 1.0023, 0.0331, 0.5009], ["Ta", "1a", 0.0063, 0.5191, 0.755], ["Ta", "1a", 0.4925, 0, 0.7563], ["Ta", "1a", 0.505, 0.0224, 0.2557], ["Ta", "1a", 0.9945, 0.5061, 0.2555], ["O", "1a", 0.1999, 0.2154, 0.7583], ["O", "1a", 0.214, 0.2238, 0.2126], ["O", "1a", 0.2932, 0.7127, 0.2142], ["O", "1a", 0.7055, 0.2941, 0.7195], ["O", "1a", 0.786, 0.8013, 0.7069], ["O", "1a", 0.7949, 0.8043, 0.2647], ["N", "1a", 0.0307, 0.4905, 0.4858], ["N", "1a", 0.2871, 0.7149, 0.7561], ["N", "1a", 0.4413, 0.0126, 0.4845], ["N", "1a", 0.53, 0.0046, 0.9855], ["N", "1a", 0.7158, 0.2934, 0.2516], ["N", "1a", 0.9438, 0.5239, 0.985]], "relaxed_in": "r²SCAN", "starting_structure": "a calculated one from the Materials Project"}, "values": {"lines_allowed_by_symmetry": 57, "strongest_line_cm-1": 63, "strongest_line_percent_of_area": 11, "strongest_line_efficiency_1e-9_per_cm_per_sr": 2400, "total_efficiency_1e-9_per_cm_per_sr": 23000, "lines": [{"frequency_cm-1": 56, "symmetry": "A", "area_percent_of_strongest": 85, "kinetic_energy_and_motion": "La 52%, O 25%"}, {"frequency_cm-1": 63, "symmetry": "A", "area_percent_of_strongest": 100, "kinetic_energy_and_motion": "O 35%, La 32%, N 22%"}, {"frequency_cm-1": 77, "symmetry": "A", "area_percent_of_strongest": 31, "kinetic_energy_and_motion": "La 50%, Ta 28%"}, {"frequency_cm-1": 88, "symmetry": "A", "area_percent_of_strongest": 17, "kinetic_energy_and_motion": "Ta 31%, Sr 23%, La 20%"}, {"frequency_cm-1": 92, "symmetry": "A", "area_percent_of_strongest": 3, "kinetic_energy_and_motion": "Ta 82%"}, {"frequency_cm-1": 95, "symmetry": "A", "area_percent_of_strongest": 5, "kinetic_energy_and_motion": "Ta 28%, Sr 27%, La 27%"}, {"frequency_cm-1": 104, "symmetry": "A", "area_percent_of_strongest": 5, "kinetic_energy_and_motion": "Sr 31%, La 26%, Ta 25%"}, {"frequency_cm-1": 112, "symmetry": "A", "area_percent_of_strongest": 3, "kinetic_energy_and_motion": "Sr 38%, La 31%, Ta 20%"}, {"frequency_cm-1": 115, "symmetry": "A", "area_percent_of_strongest": 2, "kinetic_energy_and_motion": "Sr 48%, La 32%"}, {"frequency_cm-1": 120, "symmetry": "A", "area_percent_of_strongest": 6, "kinetic_energy_and_motion": "La 43%, O 23%, Sr 16%"}, {"frequency_cm-1": 125, "symmetry": "A", "area_percent_of_strongest": 2, "kinetic_energy_and_motion": "La 47%, O 15%, Ta 15%"}, {"frequency_cm-1": 129, "symmetry": "A", "area_percent_of_strongest": 3, "kinetic_energy_and_motion": "La 41%, O 33%"}, {"frequency_cm-1": 133, "symmetry": "A", "area_percent_of_strongest": 8, "kinetic_energy_and_motion": "Ta 77%"}, {"frequency_cm-1": 135, "symmetry": "A", "area_percent_of_strongest": 12, "kinetic_energy_and_motion": "Sr 33%, La 28%, Ta 17%"}, {"frequency_cm-1": 142, "symmetry": "A", "area_percent_of_strongest": 13, "kinetic_energy_and_motion": "Sr 62%, Ta 23%"}, {"frequency_cm-1": 150, "symmetry": "A", "area_percent_of_strongest": 22, "kinetic_energy_and_motion": "Sr 64%"}, {"frequency_cm-1": 154, "symmetry": "A", "area_percent_of_strongest": 15, "kinetic_energy_and_motion": "Sr 61%, Ta 17%"}, {"frequency_cm-1": 158, "symmetry": "A", "area_percent_of_strongest": 17, "kinetic_energy_and_motion": "Ta 37%, O 30%, Sr 16%"}, {"frequency_cm-1": 170, "symmetry": "A", "area_percent_of_strongest": 6, "kinetic_energy_and_motion": "Sr 33%, Ta 26%, La 20%"}, {"frequency_cm-1": 175, "symmetry": "A", "area_percent_of_strongest": 15, "kinetic_energy_and_motion": "Ta 35%, Sr 28%, O 18%"}, {"frequency_cm-1": 180, "symmetry": "A", "area_percent_of_strongest": 17, "kinetic_energy_and_motion": "Ta 47%, N 21%"}, {"frequency_cm-1": 197, "symmetry": "A", "area_percent_of_strongest": 6, "kinetic_energy_and_motion": "O 54%, Ta 27%"}, {"frequency_cm-1": 208, "symmetry": "A", "area_percent_of_strongest": 17, "kinetic_energy_and_motion": "Ta 73%"}, {"frequency_cm-1": 211, "symmetry": "A", "area_percent_of_strongest": 23, "kinetic_energy_and_motion": "Ta 49%, N 22%, O 21%"}, {"frequency_cm-1": 218, "symmetry": "A", "area_percent_of_strongest": 24, "kinetic_energy_and_motion": "Ta 48%, N 26%, O 18%"}, {"frequency_cm-1": 238, "symmetry": "A", "area_percent_of_strongest": 45, "kinetic_energy_and_motion": "Ta 52%, N 23%, O 20%"}, {"frequency_cm-1": 240, "symmetry": "A", "area_percent_of_strongest": 29, "kinetic_energy_and_motion": "Ta 51%, N 23%, O 19%"}, {"frequency_cm-1": 252, "symmetry": "A", "area_percent_of_strongest": 27, "kinetic_energy_and_motion": "O 45%, N 36%, Ta 17%"}, {"frequency_cm-1": 256, "symmetry": "A", "area_percent_of_strongest": 54, "kinetic_energy_and_motion": "Ta 34%, O 34%, N 30%"}, {"frequency_cm-1": 267, "symmetry": "A", "area_percent_of_strongest": 5, "kinetic_energy_and_motion": "N 35%, Ta 33%, O 30%"}, {"frequency_cm-1": 284, "symmetry": "A", "area_percent_of_strongest": 55, "kinetic_energy_and_motion": "O 51%, N 36%"}, {"frequency_cm-1": 292, "symmetry": "A", "area_percent_of_strongest": 86, "kinetic_energy_and_motion": "O 56%, N 28%"}, {"frequency_cm-1": 315, "symmetry": "A", "area_percent_of_strongest": 28, "kinetic_energy_and_motion": "O 61%, N 35%"}, {"frequency_cm-1": 334, "symmetry": "A", "area_percent_of_strongest": 2, "kinetic_energy_and_motion": "O 80%"}, {"frequency_cm-1": 342, "symmetry": "A", "area_percent_of_strongest": 1, "kinetic_energy_and_motion": "O 73%, N 20%"}, {"frequency_cm-1": 350, "symmetry": "A", "area_percent_of_strongest": 3, "kinetic_energy_and_motion": "N 87%"}, {"frequency_cm-1": 364, "symmetry": "A", "area_percent_of_strongest": "<1", "kinetic_energy_and_motion": "N 68%, O 22%"}, {"frequency_cm-1": 378, "symmetry": "A", "area_percent_of_strongest": 1, "kinetic_energy_and_motion": "N 81%, O 17%"}, {"frequency_cm-1": 394, "symmetry": "A", "area_percent_of_strongest": 3, "kinetic_energy_and_motion": "N 75%, O 16%"}, {"frequency_cm-1": 408, "symmetry": "A", "area_percent_of_strongest": "<1", "kinetic_energy_and_motion": "N 76%, O 16%"}, {"frequency_cm-1": 445, "symmetry": "A", "area_percent_of_strongest": 1, "kinetic_energy_and_motion": "O 67%, N 31%"}, {"frequency_cm-1": 457, "symmetry": "A", "area_percent_of_strongest": 2, "kinetic_energy_and_motion": "N 59%, O 40%"}, {"frequency_cm-1": 470, "symmetry": "A", "area_percent_of_strongest": 2, "kinetic_energy_and_motion": "O 63%, N 33%; stretches Ta–O"}, {"frequency_cm-1": 482, "symmetry": "A", "area_percent_of_strongest": 7, "kinetic_energy_and_motion": "N 67%, O 32%"}, {"frequency_cm-1": 486, "symmetry": "A", "area_percent_of_strongest": 3, "kinetic_energy_and_motion": "O 75%, N 22%; stretches Ta–O"}, {"frequency_cm-1": 487, "symmetry": "A", "area_percent_of_strongest": 4, "kinetic_energy_and_motion": "O 56%, N 41%"}, {"frequency_cm-1": 506, "symmetry": "A", "area_percent_of_strongest": "<1", "kinetic_energy_and_motion": "O 80%, N 19%; stretches Ta–O"}, {"frequency_cm-1": 561, "symmetry": "A", "area_percent_of_strongest": 1, "kinetic_energy_and_motion": "O 87%; stretches Ta–O"}, {"frequency_cm-1": 584, "symmetry": "A", "area_percent_of_strongest": 4, "kinetic_energy_and_motion": "O 80%, N 20%; stretches Ta–O"}, {"frequency_cm-1": 593, "symmetry": "A", "area_percent_of_strongest": 4, "kinetic_energy_and_motion": "N 94%; stretches Ta–N"}, {"frequency_cm-1": 619, "symmetry": "A", "area_percent_of_strongest": 16, "kinetic_energy_and_motion": "O 78%, N 21%; stretches Ta–O"}, {"frequency_cm-1": 636, "symmetry": "A", "area_percent_of_strongest": 47, "kinetic_energy_and_motion": "N 90%; stretches Ta–N"}, {"frequency_cm-1": 641, "symmetry": "A", "area_percent_of_strongest": 11, "kinetic_energy_and_motion": "O 74%, N 26%; stretches Ta–O"}, {"frequency_cm-1": 689, "symmetry": "A", "area_percent_of_strongest": 35, "kinetic_energy_and_motion": "N 94%; stretches Ta–N"}, {"frequency_cm-1": 883, "symmetry": "A", "area_percent_of_strongest": "<1", "kinetic_energy_and_motion": "N 97%; stretches Ta–N"}, {"frequency_cm-1": 904, "symmetry": "A", "area_percent_of_strongest": "<1", "kinetic_energy_and_motion": "N 66%, O 33%; stretches Ta–N"}, {"frequency_cm-1": 946, "symmetry": "A", "area_percent_of_strongest": 1, "kinetic_energy_and_motion": "N 78%, O 21%; stretches Ta–N"}], "optical_modes_by_where_symmetry_allows_them": {"Raman and infrared": "57A"}, "mean_electronic_permittivity": 7.17}, "ground_state": {"method": "r²SCAN", "program": "dft", "energy_above_hull_meV_per_atom": 44, "magnetic_order": "none"}, "notes_on_the_results": {"notes": ["The line at 292 cm⁻¹ is 86% as strong as the strongest, so a small error could make them change places.", "In the vibration at 63 cm⁻¹, with the largest move of an atom taken as 0.1 Å, the first-order changes of length include −0.01 to +0.02 Å for Ta–N (1.91 to 2.27 Å long, and changing most at 2.27), −0.09 to +0.11 Å for La–O (2.46 to 2.89 Å long, and changing most at 2.89), −0.11 to +0.12 Å for La–N (2.48 to 2.87 Å long, and changing most at 2.79), −0.06 to +0.07 Å for Sr–O (2.49 to 2.95 Å long, and changing most at 2.95) and −0.06 to +0.05 Å for Sr–N (2.66 to 3.10 Å long, and changing most at 3.10).", "For the three strongest lines, the sites with at least 15% of the kinetic energy are: La1 (30%) and O2 (16%) in the A line at 63 cm⁻¹; O5 (18%) in the A line at 292 cm⁻¹; La2 (32%) and La1 (21%) in the A line at 56 cm⁻¹. An element's sites are numbered in the structure's order.", "With a least direct gap of only 1.43 eV in r²SCAN, the Raman strengths are rough, and in our test a gap of 1.2 eV gave ZnO the wrong strongest line. They grow fast as a gap narrows, so any error in the gap shows in them, and a laser of 2.33 eV that is near the real gap, or above it, gives other strengths, by resonance.", "Polar modes are given at their transverse frequencies, with only the Raman area that is scattered within about 15 cm⁻¹ of those. Their longitudinal and oblique waves scatter at other frequencies, up to 963 cm⁻¹, and are left out of the lines, the total and the shares."]}, "run_times": {"this_property": ["r²SCAN DFPT Γ-point phonons, permittivity and Born charges with their ground state (20 atoms, 90 k-points, further k-points of its own for the field's response): 2.9 min on 16 vCPUs (Intel Xeon).", "r²SCAN DFPT Γ-point phonons with their ground state (20 atoms, 350 k-points): 14 min on 16 vCPUs (Intel Xeon).", "r²SCAN DFPT Raman tensors and χ⁽²⁾ with their ground state (20 atoms, 48 k-points, 144-point k-mesh for the density and further k-points of its own for the field's response): 5.3 min on 16 vCPUs (AMD EPYC).", "Together these used 5.9 vCPU-hours."]}}